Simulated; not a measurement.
{"interface": "Ir(111) under a silica sheet that faces it with 4 metal-bound oxygens", "series": ["Ir(111) under sheets of methylated silica", "Metals under a silica sheet that faces them with 4 metal-bound oxygens"], "model": "One (111) layer of cristobalite, Si8O12 in a cell, with four methyl groups on its far side, stands for a low-k film. It takes the lattice of a slab of four metal layers, of which two are held. A real film is amorphous, porous and thicker, and a deposited metal can react with it.", "method": "Plane-wave PAW calculations in the DFT code, at 0 K and with no zero-point energy, in a cell 30 Å high with a dipole correction, and a smooth cutoff centred on 570 eV. The structures were relaxed in r²SCAN+rVV10, with 3×3 k-points and 0.25 eV of Gaussian smearing. The values are single points on those, at that lattice. The functionals have 4×4 or 5×5 k-points and 0.2 eV of Gaussian smearing, extrapolated to none, and a search for lower electronic states. The RPA is on PBEsol's orbitals, without spin, on 3×3 k-points with 0.1 eV of Fermi–Dirac smearing and a screening cutoff of 200 eV. H2 has a box of its own, about 11 Å wide, and in the RPA only Γ, with fixed occupations.", "search": "The learned potential PET-MAD and D3 relaxed 96 random starts of the sheet on the metal, and 48 of the free one. r²SCAN+rVV10 then relaxed 5 and 3 of the low forms in which the sheet stayed whole, and the lowest of each counts. No reaction of the groups was searched for.", "known_errors": "With 2×2 k-points, or a screening cutoff of 150 eV, the RPA's values moved by up to 0.014 J/m² (4%) in three cases on Ru, and by up to 0.026 (14%) in two on Cu. Finer runs than ours didn't finish. With a methylated sheet raised by 4.5 Å, on Ru and on Cu, it gave within 0.003 J/m² of zero. In five cases another random search moved r²SCAN+rVV10's value by under 1% in four, and by 0.04 J/m² (14%) in one. One sheet lacks the dispersion of a thicker film's deeper layers, so its works are probably low.", "lab_check": "This sort has had no lab check, as a brief search found no measured work of adhesion on a low-k film. The nearest value that we have, compared after ours were known, is 0.8 J/m² for solid Cu on SiO2 at 500 °C (Furuya 1995, doi:10.1063/1.360604, from its abstract). For Cu under the hydroxylated sheet the RPA is 82% below that, and r²SCAN+rVV10 63%, though that silica's surface groups are unknown to us.", "doubts": ["Some of these results are doubtful; see the notes after them."], "result": {"quantity": "the energy gained when the hydroxylated sheet binds to the metal and releases H2, in J/m²", "about": "It's against the bare metal and the free sheet with all its hydroxyls, each relaxed on that lattice, with the lost hydrogen as H2. So it's a reaction's energy, and not the work of breaking the bonds.", "values": {"r²SCAN+rVV10": -0.116, "r²SCAN": -0.424, "rev-vdW-DF2": -0.248, "RPBE+D4": 0.067, "RPA": -0.346}}, "r²SCAN+rVV10": {"area_A2": 82.7, "shortest_distance_to_the_metal_A": {"O": 1.98, "Si": 3.33}, "work_function_eV": {"bare": 5.62, "covered, which includes the sheet's own dipole": 4.45}, "free_sheets_vacuum_level_on_its_far_side_less_its_near_sides_eV": -1.2, "bader_charge_of_the_sheet_e": -2.12}, "structure": {"about": "Relaxed in r²SCAN+rVV10, in Å.", "cell": [[9.488, 2.348, 0.0], [-6.777, 7.043, 0.0], [0.0, 0.0, 30.0]], "atoms": ["Ir -0.000 0.000 7.500", "Ir 1.355 -0.783 9.713", "Ir 2.736 -1.565 11.942", "Ir 4.056 -2.362 14.078", "Ir -1.355 2.348 7.500", "Ir -0.000 1.565 9.713", "Ir 1.364 0.775 11.904", "Ir 2.692 -0.011 14.119", "Ir -2.711 4.695 7.500", "Ir -1.355 3.913 9.713", "Ir 0.007 3.123 11.875", "Ir 1.343 2.345 14.054", "Ir -4.066 7.043 7.500", "Ir -2.711 6.261 9.713", "Ir -1.354 5.512 11.911", "Ir 0.030 4.713 14.042", "Ir 1.355 2.348 7.500", "Ir 2.711 1.565 9.713", "Ir 4.057 0.777 11.893", "Ir 5.452 -0.020 14.069", "Ir -0.000 4.695 7.500", "Ir 1.355 3.913 9.713", "Ir 2.737 3.119 11.934", "Ir 4.056 2.357 14.054", "Ir -1.355 7.043 7.500", "Ir -0.000 6.261 9.713", "Ir 1.357 5.459 11.924", "Ir 2.716 4.698 14.111", "Ir 4.066 2.348 7.500", "Ir 5.422 1.565 9.713", "Ir 6.788 0.785 11.871", "Ir 8.168 0.003 14.066", "Ir 2.711 4.695 7.500", "Ir 4.066 3.913 9.713", "Ir 5.423 3.134 11.871", "Ir 6.808 2.355 14.083", "Ir 1.355 7.043 7.500", "Ir 2.711 6.261 9.713", "Ir 4.059 5.474 11.902", "Ir 5.418 4.698 14.047", "Ir 6.777 2.348 7.500", "Ir 8.133 1.565 9.713", "Ir 9.495 0.785 11.880", "Ir 10.836 0.005 14.053", "Ir 5.422 4.695 7.500", "Ir 6.777 3.913 9.713", "Ir 8.112 3.150 11.963", "Ir 9.480 2.344 14.071", "Ir 4.066 7.043 7.500", "Ir 5.422 6.261 9.713", "Ir 6.773 5.486 11.866", "Ir 8.129 4.679 14.099", "Si -1.054 8.597 17.258", "Si -1.725 11.313 18.354", "O -1.953 9.751 17.943", "O 0.520 8.884 17.490", "O -1.449 7.181 17.898", "O -1.328 8.589 15.632", "C -0.909 11.429 20.004", "H -1.534 10.972 20.775", "H 0.055 10.917 19.990", "H -0.734 12.469 20.286", "Si -4.412 12.197 17.396", "Si -4.853 15.195 17.881", "O -4.824 13.744 17.154", "O -3.156 12.082 18.442", "O -5.717 11.498 18.070", "O -3.921 11.477 16.065", "C -4.722 15.020 19.712", "H -4.863 15.978 20.216", "H -5.487 14.332 20.081", "H -3.744 14.624 19.994", "Si 4.579 9.772 17.319", "Si 3.332 12.312 18.382", "O 4.227 11.353 17.425", "O 5.436 9.314 18.638", "O 3.147 9.015 17.273", "O 5.549 9.432 16.100", "C 3.595 11.899 20.159", "H 3.358 10.853 20.364", "H 4.642 12.056 20.427", "H 2.976 12.522 20.807", "Si 0.551 12.890 17.240", "Si 0.149 15.691 18.696", "O 0.114 14.233 17.997", "O 1.748 12.147 18.031", "O -0.760 11.937 17.185", "O 1.064 13.197 15.719", "C 0.657 15.536 20.459", "H 1.631 15.045 20.529", "H 0.739 16.519 20.928", "H -0.063 14.951 21.034"]}, "notes_on_the_results": {"doubts": ["In RPBE+D4 the DFT code warned of dispersion_reference_change.", "In RPA the DFT code warned of large_rpa_mesh_correction."]}, "run_times": ["r²SCAN+rVV10 relaxation of a bulk crystal, in the DFT code (4 atoms): 14 s on 8 vCPUs (AMD EPYC).", "r²SCAN+rVV10 relaxation, in the DFT code, 9 runs (44 to 92 atoms): 38 to 382 s each on 16 vCPUs (AMD EPYC).", "relaxations with the learned potential PET-MAD and D3, and not DFT, 2 runs (44 to 92 atoms): 148 to 670 s each on 16 vCPUs (AMD EPYC).", "r²SCAN+rVV10 relaxation, in the DFT code (2 atoms): 8 s on one H200.", "r²SCAN+rVV10 single point, in the DFT code, 5 runs (2 to 92 atoms): 8 to 48 s each on one H200.", "r²SCAN single point, in the DFT code, 4 runs (2 to 92 atoms): 9 to 45 s each on one H200.", "rev-vdW-DF2 single point, in the DFT code, 4 runs (2 to 92 atoms): 10 to 26 s each on one H200.", "RPBE+D4 single point, in the DFT code, 4 runs (2 to 92 atoms): 9 to 28 s each on one H200.", "RPA@PBEsol single point, in the DFT code, 4 runs (2 to 92 atoms): 9 to 448 s each on one H200."]}